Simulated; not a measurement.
{"formula": "SeO2", "space_group": "P4_2/mbc", "property": "relaxed structure and ground state", "method": {"name": "RPBE", "program": "dft", "in_general": "The crystal is relaxed with density functional theory in a plane-wave PAW code, using RPBE, a GGA functional, with spin. DFT starts from a learned potential's guess (PET-MAD or PET-OMat) where that lies near the starting structure, and from the starting structure too where the guess goes far. A few collinear magnetic orders are tried wherever a moment survives, and the relaxation keeps the starting symmetry unless such an order lowers it. All this is at 0 K, for perfectly ordered crystals, without zero-point energy, spin–orbit coupling, a Hubbard U or long-range dispersion forces."}, "caution": "Some of these results are doubtful; see the notes after them.", "values": {"volume_Å3_per_atom": 20.27, "density_g_per_cm3": 3.03, "formation_energy_eV_per_atom": -0.559, "band_gap_eV": 3.39, "least_direct_gap_eV": 3.59, "magnetic_order": "none"}, "structure": {"cell": {"a": 9.549, "c": 5.336}, "sites": [["Se", "8h", 0.1342, 0.2226, 0], ["O", "8g", 0.3572, 0.8572, 0.25], ["O", "8h", 0.0338, 0.8092, 0]], "relaxed_in": "RPBE", "starting_structure": "a measured one from the Crystallography Open Database", "before_relaxation": {"space_group": "P4_2/mbc", "cell": {"a": 8.362, "c": 5.061}, "sites": [["Se", "8h", 0.1337, 0.2102, 0], ["O", "8g", 0.362, 0.862, 0.25], ["O", "8h", 0.0571, 0.8249, 0]]}}, "measured": ["Measured at 286 K: a = 8.362 Å and c = 5.061 Å (Ståhl et al., Zeitschrift für Kristallographie 202, 99, 1992; COD 9008418). The relaxed volume is 37.5% larger. In the measured cell, the relaxed fractional coordinates put every atom within 0.24 Å of its measured place. One Se atom's 3 nearest O in the measured crystal lie at a mean of 1.74 Å, and in the relaxed one the same atoms lie at a mean of 1.78 Å. Either the calculation or the measurement may be at fault, since published coordinates are often much less sure than the cell."], "notes_on_the_results": {"notes": ["Relaxed SeO₂: space group P4_2/mbc, 24 atoms in the primitive cell, 20.27 Å³ per atom, 3.03 g/cm³", "Neighbours: Se has 3 O (1 at 1.63 and 2 at 1.85 Å) [SeO₃ trigonal pyramid]. O1 has 2 Se at 1.85 Å (125° apart). O2 has 1 Se at 1.63 Å.", "The strongest bonds, judged by their lengths, form chains, and the shortest contact between those is Se–O at 3.27 Å.", "Formation energy: −0.559 eV per atom, from trigonal Se (space group P3_121) and O₂ molecules.", "Magnetism: no moments survive from a start with parallel spins.", "Band gap (RPBE): 3.39 eV, indirect, from Z to M. The least direct gap is 3.59 eV, at M."], "on_the_method": {"caveats": ["Its layers, chains or molecules are all but unbound in this functional, so its volume probably depends on where the relaxation stopped."]}}, "run_times": {"this_calculation": ["RPBE single point (24 atoms, 24 k-points, spin-polarised): 17 s on 4 vCPUs (AMD EPYC).", "RPBE relaxation, 2 runs (24 atoms, 24 k-points): 14 s (2 steps) and 35 s (12 steps) on 4 vCPUs (AMD EPYC).", "RPBE relaxation (24 atoms, 80 k-points, 2 steps): 6 s on 16 vCPUs (AMD EPYC).", "RPBE single point with band energies (24 atoms, 24 k-points, bands at 40 k-points): 8 s on 16 vCPUs (AMD EPYC).", "RPBE single point with band energies (24 atoms, 24 k-points, bands at 16 k-points): 13 s on 4 vCPUs (AMD EPYC).", "Together these used 9.0 vCPU-minutes."]}}